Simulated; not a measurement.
{"formula": "Cu6Fe2SnS8", "space_group": "P-4m2", "property": "band gap", "method": {"name": "HSE06, without phonons or spin–orbit coupling, but for the values that name the coupling", "program": "dft", "known_error": "In our tests on 44 magnetic insulators of 3d metals, HSE06 missed the measured gap, mostly an edge of absorption, by 0.7 eV on average, and was usually too wide."}, "notes": ["The least direct gap is taken within one spin.", "HSE06 can open a false gap in a magnetic chalcogenide, pnictide or intermetallic compound of V, Cr, Fe, Co or Ni that is really a metal, or make a real gap far too wide: in one of our tests three times the measured one.", "That is with the moments along c, and is only an estimate, since a magnet's band edges may be other states in the two methods.", "The remaining notes are on the crystal's structure and ground state.", "r²SCAN can choose the wrong magnetic order, or give one to a crystal that really has none."], "caution": "The crystal's structure or ground state is in some doubt; see the notes after the results.", "structure": {"cell": {"a": 7.556, "c": 5.341}, "sites": [["Cu", "2g", 0, 0.5, 0.5033], ["Cu", "4h", 0.2515, 0.2515, 0], ["Fe", "1a", 0, 0, 0], ["Fe", "1d", 0, 0, 0.5], ["Sn", "1c", 0.5, 0.5, 0.5], ["S", "4j", 0.2427, 0, 0.251], ["S", "4k", 0.2359, 0.5, 0.2419]], "relaxed_in": "r²SCAN", "starting_structure": "a measured one from the Crystallography Open Database"}, "values": {"band_gap_eV": 1.04, "gap_type": "between opposite spins", "valence_top_at": "X", "conduction_bottom_at": "Γ", "least_direct_gap_eV": 1.2, "least_direct_gap_at": "X", "band_gap_with_spin_orbit_eV": 1.04}, "ground_state": {"method": "r²SCAN", "program": "dft", "energy_above_hull_meV_per_atom": 9, "band_gap_eV": 0.27, "band_gap_with_spin_orbit_eV": 0.27, "magnetic_order": "ferrimagnetic"}, "notes_on_the_results": {"notes": ["The valence top is in the spin of the negative moments, and the conduction bottom in the other.", "Spin–orbit coupling doesn't change the gap in r²SCAN on this structure, and so is taken not to change HSE06's.", "The remaining notes are on the crystal's structure and ground state.", "Calculated moments can open a gap as narrow as this crystal's in one that is really a metal, as r²SCAN's do in TaSe₂, though a real gap may also be wider."]}, "run_times": {"this_property": ["HSE06 single point with band energies (17 atoms, 36 k-points, bands at 5 k-points, spin-polarised): 3.6 min on 16 vCPUs (AMD EPYC)."]}}